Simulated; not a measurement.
{"formula": "MgCoPd6", "space_group": "P4/mmm", "property": "Bader charges", "method": {"name": "r²SCAN, with Bader's analysis of the density", "program": "our DFT code", "known_error": "In our tests on over 100 crystals, our DFT code's and VASP's mean charges of an element differed by 0.01 e in the median, and by about 0.3 e at most, in perchlorates, where our DFT code's match a calculation with all the electrons."}, "notes": ["Sites are numbered by element in the order of the structure's list, and are given only where an element's atoms differ by 0.05 e or more.", "A Bader charge is not an oxidation state: in a salt it's usually smaller, and in an alloy it also counts how the atoms share the space.", "Our own script averages the atoms' charges, and gives any maximum of the density on a bond between two like atoms of a non-metal or metalloid to those atoms.", "Electrons between the atoms, as in an electride, count as an atom's unless the density has a maximum there.", "The remaining notes are on the crystal's structure and ground state.", "r²SCAN puts the magnetic metals Cr, Fe and Co too low in energy beside many of their compounds, so one that has been made can seem unstable, most of all where that element is among its competing phases.", "r²SCAN can give a metal moments that are too large, or that the real one lacks, and can choose the wrong order."], "values": {"mean_charges_e": {"Mg": 1.62, "Co": 0.6, "Pd": -0.37}, "charges_of_unlike_sites_e": {"Pd1": -0.59, "Pd2": -0.17, "Pd3": -0.36}, "mean_basin_volumes_Å3": {"Mg": 5.3, "Co": 11.0, "Pd": 16.9}}, "structure": {"cell": {"a": 3.865, "c": 7.87}, "sites": [["Mg", "1a", 0, 0, 0], ["Co", "1b", 0, 0, 0.5], ["Pd", "1c", 0.5, 0.5, 0], ["Pd", "1d", 0.5, 0.5, 0.5], ["Pd", "4i", 0, 0.5, 0.2573]], "relaxed_in": "r²SCAN", "starting_structure": "a calculated one from the Alexandria database"}, "ground_state": {"method": "r²SCAN", "program": "our DFT code", "energy_above_hull_meV_per_atom": 33, "magnetic_order": "ferromagnetic"}, "run_times": {"this_property": ["Our DFT code, r²SCAN single point with Bader charges (8 atoms, 800 k-points, spin-polarised): 94 s on 4 vCPUs (AMD EPYC)."]}}